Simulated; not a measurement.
{"formula": "Hf2Co21B6", "space_group": "Fm-3m", "property": "relaxed structure and formation energy", "method": {"name": "r²SCAN", "program": "dft", "known_error": "On magnetic metals in our tests, it missed measured formation enthalpies by 0.08 eV per atom and volumes by 2% on average. Its competing phases and elements may have used one too. Put on one zero, their energies agreed within 0.13 meV per atom in nine of ten, but about one magnetic run in fifty ended in another state."}, "notes": ["A learned potential took the relaxation's first steps, and DFT finished it. No distortion of lower symmetry was looked for, except any that an order of spins or orbitals brings, so the crystal may be unstable against one.", "The values with spin–orbit coupling rest on a further run, with no atom moved and the spins started along c. All the others leave it out.", "The hull is built from a list of measured and predicted phases of these elements, in the same method. Most of those were relaxed by a learned potential and then loosely by DFT, which in a few left the potential's cell as it was.", "In our tests the cohesive energies of 22 transition metals missed by 0.4 eV per atom on average, and a compound carries its elements' errors in proportion.", "The states at the Fermi level are averaged over about 0.1 eV.", "A label such as Co1 counts that element's sites, in the structure's order.", "The formation energy is relative to hcp Hf, ferromagnetic fcc Co (lower in r²SCAN than its usual form) and α-rhombohedral B.", "Our list of phases has no other structure of this formula, so none was compared.", "r²SCAN puts the magnetic metals Cr, Fe and Co too low in energy beside many of their compounds, so one that has been made can seem unstable, most of all where that element is among its competing phases. In our tests, the formation energies of CoSb, Co₂P, Zr₂Co, HfCo₂, FeGe, FeSi and Cr₃Si lay about 0.1 to 0.2 eV per atom above measured ones, but those of Pt's alloys with Cr or Fe (CrPt₃, FePt, FePt₃ and Fe₃Pt) lay about as far below.", "r²SCAN can give a metal moments that are too large, or that the real one lacks, and can choose the wrong order."], "values": {"formation_energy_eV_per_atom": -0.217, "energy_above_hull_meV_per_atom": 44, "cohesive_energy_eV_per_atom": 5.36, "band_gap_eV": 0.0, "states_at_fermi_level_per_eV_per_atom": 0.95, "unenhanced_sommerfeld_coefficient_mJ_per_K2_per_mol_of_atoms": 2.23, "density_g_per_cm3": 9.45, "volume_Å3_per_atom": 10.05, "magnetic_order": "ferromagnetic", "kind_of_order_is_decided_in_this_method": true, "net_moment_μB_per_formula_unit": 27.54, "formation_energy_with_spin_orbit_eV_per_atom": -0.219, "band_gap_with_spin_orbit_eV": 0.0, "states_at_fermi_level_with_spin_orbit_per_eV_per_atom": 0.93, "dimensions_of_bonding": 3, "is_polar": false, "nearest_neighbours_Å": {"Co–B": 2.08, "Co–Co": 2.33, "Hf–Co": 2.49}, "neighbours": {"Hf": "16 Co (4 at 2.49 and 12 at 2.88 Å)", "Co1": "12 Co at 2.56 Å and 6 B at 2.85 Å", "Co2": "3 B at 2.09 Å, 9 Co (3 at 2.39 and 6 at 2.63 Å) and 1 Hf at 2.49 Å", "Co3": "2 B at 2.08 Å (150° apart), 10 Co (1 at 2.33, 5 at 2.56 and 4 at 2.63 Å) and 2 Hf at 2.88 Å", "B": "9 Co (4 at 2.08, 4 at 2.09 and 1 at 2.85 Å) [BCo₈ square antiprism]"}, "lowest_mixture_of_other_formulas": [{"formula": "Co", "share_of_atoms": 0.655}, {"formula": "HfB2", "space_group": "P6/mmm", "share_of_atoms": 0.207, "formation_energy_eV_per_atom": -1.07, "structure_is_from": "the Materials Project"}, {"formula": "CoB", "space_group": "Pnma", "share_of_atoms": 0.138, "formation_energy_eV_per_atom": -0.287, "structure_is_from": "the Materials Project"}], "energy_above_that_mixture_meV_per_atom": 44}, "structure": {"cell": {"a": 10.525}, "sites": [["Hf", "8c", 0.25, 0.25, 0.25], ["Co", "4a", 0, 0, 0], ["Co", "32f", 0.3863, 0.3863, 0.3863], ["Co", "48h", 0, 0.1718, 0.1718], ["B", "24e", 0.2704, 0, 0]], "relaxed_in": "r²SCAN", "before_relaxation": {"source": "a calculated one from the Materials Project", "space_group": "Fm-3m", "cell": {"a": 10.562}, "sites": [["Hf", "8c", 0.25, 0.25, 0.25], ["Co", "4a", 0, 0, 0], ["Co", "32f", 0.3853, 0.3853, 0.3853], ["Co", "48h", 0, 0.1687, 0.1687], ["B", "24e", 0.2748, 0, 0]]}}, "notes_on_the_results": {"notes": ["The relaxed crystal is itself among the listed phases, one from the Materials Project, and the Materials Project or the COD lists a sample in its space group."]}, "run_times": {"relaxation_and_ground_state": ["The learned potential PET-OMat, first guess at the structure, which DFT may not use (29 atoms): 8 s on 4 vCPUs (AMD EPYC).", "r²SCAN single point, 8 runs: from 17 s (29 atoms, 6×6×6 k-mesh, light settings) to 4.2 min (58 atoms, 108 k-points, spin-polarised, light settings) on 4 vCPUs, summing to 10 min.", "r²SCAN single point (29 atoms, 7×7×7 k-mesh, spin-polarised): 72 s on 16 vCPUs (AMD EPYC).", "r²SCAN relaxation, 2 runs (29 atoms, 5×5×5 k-mesh, spin-polarised): 1.9 min (7 steps) and 2.5 min (6 steps) on 4 vCPUs (Intel Xeon).", "r²SCAN relaxation (29 atoms, 7×7×7 k-mesh, spin-polarised, 7 steps): 37 s on 16 vCPUs (AMD EPYC).", "r²SCAN single point, with its SCF unconverged, 6 runs (29 atoms, 6×6×6 k-mesh, spin-polarised, light settings): 4.6 to 81 min each on 4 vCPUs, summing to 2.5 h.", "r²SCAN single point (29 atoms, 6×6×6 k-mesh, spin-polarised, light settings): 8.6 min on 16 vCPUs (Intel Xeon).", "r²SCAN single point, 3 runs (29 atoms, 6×6×6 k-mesh, spin-polarised, light settings): 3.5 to 10 min each on 32 vCPUs (AMD EPYC), summing to 18 min.", "r²SCAN single point, 2 runs (29 atoms, 6×6×6 k-mesh, spin-polarised, light settings): 98 to 99 s each on one H100 GPU.", "r²SCAN single point with band energies (29 atoms, 7×7×7 k-mesh, bands at 47 k-points, spin-polarised): 5.8 min on 4 vCPUs (AMD EPYC 7R13).", "r²SCAN single point with density of states (29 atoms, 4×4×4 k-mesh, 8×8×8 k-mesh for the density of states, spin-polarised): 1.8 min on 4 vCPUs (Intel Xeon 6975P-C).", "r²SCAN+SOC single point with density of states (29 atoms, 4×4×4 k-mesh, 8×8×8 k-mesh for the density of states): 22 min on 32 vCPUs (AMD EPYC).", "Together these used 36 vCPU-hours and 3.3 min of an H100."]}}